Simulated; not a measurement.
{"formula": "Ag3SF", "space_group": "C2/m", "property": "band gap", "method": {"name": "HSE06, without phonons or spin–orbit coupling, but for the values that name the coupling", "program": "dft", "known_error": "In our tests on 80 compounds of Cu or Ag, HSE06 missed the measured gap by 0.35 eV on average, and was usually too narrow."}, "notes": ["HSE06's band edges were sought on its k-mesh, at points where the ground state's bands lie at or near their edges, and where its own levels pointed to a narrower gap. So a place that symmetry doesn't fix is usually taken from those bands, and is only rough.", "The change that spin–orbit coupling makes to the gap is from HSE06 made self-consistent with it.", "Coordinates of k are in the reciprocal axes of the conventional cell."], "values": {"band_gap_eV": 0.6, "gap_type": "indirect", "valence_top_at": "near k = (0.06, 0, −0.2)", "conduction_bottom_at": "Γ", "least_direct_gap_eV": 0.67, "least_direct_gap_at": "Γ", "band_gap_with_spin_orbit_eV": 0.6, "least_direct_gap_with_spin_orbit_eV": 0.67}, "structure": {"cell": {"a": 15.424, "b": 4.608, "c": 5.052, "beta": 106.02}, "sites": [["Ag", "4i", 0.0563, 0, 0.3018], ["Ag", "4i", 0.2459, 0, 0.6946], ["Ag", "4i", 0.4236, 0, 0.1089], ["S", "4i", 0.3875, 0, 0.5741], ["F", "4i", 0.1509, 0, 0.9446]], "relaxed_in": "r²SCAN", "starting_structure": "a calculated one from the Alexandria database"}, "ground_state": {"method": "r²SCAN", "program": "dft", "energy_above_hull_meV_per_atom": 10, "band_gap_eV": 0.08, "magnetic_order": "none"}, "notes_on_the_results": {"notes": ["At their nearest, the two edges' k-points lie 0.26 Å⁻¹ apart."]}, "run_times": {"this_property": ["HSE06 single point with band energies, 4 runs (10 atoms): from 10 s (64 k-points, bands at 1 k-point) to 31 s (120 k-points, bands at 2 k-points) on 16 vCPUs (AMD EPYC), summing to 95 s.", "HSE06 single point, 2 runs (10 atoms): 14 s (64 k-points) and 21 s (120 k-points) on 16 vCPUs (AMD EPYC).", "r²SCAN+SOC single point with band energies (10 atoms, 72 k-points, with a search for the band edges over many further k-points): 12 s on 16 vCPUs (AMD EPYC).", "HSE06+SOC single point with band energies, 2 runs (10 atoms, 64 k-points): 68 s (bands at 1 k-point) and 98 s (bands at 5 k-points) on 32 vCPUs (AMD EPYC).", "Together these used 2.1 vCPU-hours."]}}